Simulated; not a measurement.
{"film": "Mo", "face": "Mo(111)", "precursor": "MoOCl4", "co_reactants": ["O2", "H2"], "about": "A calculated cycle of thermal atomic layer deposition (ALD), in growth on one face of the film itself, so it says nothing of nucleation on another material. Its values are calculated, and use a measurement only where they say so. The precursor and the process may never have been tried, and volatility wasn't calculated. * marks an adsorbed species, (g) a gas and (s) a solid. Formulas show which atoms are joined, and no multiple bonds.", "caveat": "In rev-vdW-DF2's tests of this slab with Cl, CO and an adatom, a finer k-mesh than the energies' moved an energy of adsorption by up to 0.03 eV (1.5%), a wider cell (where the site was the same) by 0.010 eV (0.6%), and more held layers by 0.06 eV (3.7%), where the percentages are of those energies' mean size.", "series": ["Thermal ALD on Mo(111) with O2 and then H2, in which the metal's precursor changes", "Thermal ALD on Mo(111) from MoOCl4, in which the co-reactant changes", "Thermal ALD from MoOCl4 and O2 and then H2, in which the film or its face changes"], "conditions": "MoOCl4 at 10 Pa for 2 s, then O2 at 100 Pa for 10 s, then H2 at 100 Pa for 10 s, each followed by 5 s in vacuum.", "method": {"slab": "The slab was cut from the crystal at rev-vdW-DF2's lattice (a = 3.149 Å), and is 9.7 Å thick, with its lowest 50% of atoms held. In rev-vdW-DF2 its surface energy is 8% above that of the lowest face that was tried, (110).", "dft": "Plane-wave PAW DFT in our DFT code. Each adsorbed fragment and each step was calculated alone on a slab about 11 to 14 Å wide. Learned potentials proposed poses and paths, and rev-vdW-DF2 gave the structures and the adsorbates' harmonic vibrations. r²SCAN+rVV10, optB88-vdW and RPBE are single points on those. optB88-vdW is close kin to rev-vdW-DF2, so their agreement shows little. RPBE has no dispersion, and can leave a molecule unbound on those structures, which acts as a false barrier to its landing, so its kinetics means little for bulky precursors.", "network": "The steps were listed by rule: the loss of each ligand, the scissions of small fragments, chosen transfers of H and of ligands, and the ways to volatile products. A step outside that list may be faster. A metal complex or silane that any of our cycles doses is taken only in the pose in which it lands, even where a step makes it on the face. Some have a form that is lower by 0.2 to about 2 eV, so such a step can be far too slow.", "rates": "Harmonic transition-state theory, on the adsorbates' own modes less a saddle's lowest, with those under 50 cm⁻¹ raised to that, and ideal gases with their full entropy. There's no tunnelling, and equivalent paths count once. Diffusion and a molecule's landing in its adsorbed state are assumed to have no barrier. An atom joins or leaves a solid, with no barrier, as a bare adatom. On a flat face a lone one usually lies well above the solid, so the last ligand may leave more easily at a real step or island. A metal atom can also do so with one of the face's O, as at a kink, and in a further run with one halogen. Either can give etching, which may or may not be real. Where DFT's layers of a compound film's own elements, or of Al or Zn, gather into islands, atoms also pass straight between those and the solids, which can speed etching as well as growth, though a step's values are a lone adatom's. Other atoms first have to leave theirs.", "simulation": "Our own mean-field rate equations, with 15 sites a nm² and nothing fitted to measurements, ran from the clean face for up to 100 cycles. Residues can go on building up for thousands, so even a growth that isn't marked as still changing may later fall, or stop. By-products never return, one with a metal, Si or B but no C or H leaves no faster than its vapour pressure in that functional allows (where it isn't also a reactant, and the calculated solids and 100 Pa of O2 can make it up; RPBE's is often many powers of ten above the others', and can give false etching), and the face keeps its structure. In a cycle, residues stay on top and block the face, and a solid that their chemical potentials favour is only noted. The precursor was also run by itself, on the steps that all its cycles on this face share, and once more with its metal's carbides, nitrides, oxides and phosphides free to grow and one atomic layer of the film within reach. Any carbon of its own can also become graphite, with no barrier, in a third such run, and in no other. In those three its own O, and its N except on a nitride, are crowded as its other fragments are. No other solid has a surface of its own, so the model can miss the growth of an oxide that ends a real window. The cycles ended sooner only where they repeated exactly, or were very slow to integrate. Any others are marked as still changing if their deposit varied by over 5% plus 0.005 atoms a nm² in the last 30, unless they swing. A swing's mean can depend on the time steps. Bare foreign adatoms that are under 1e-20 a site name no solid, unless the face also holds islands of them, or bare carbon chains.", "crowding": "A fragment's binding weakens as in DFT's layers of it, or of one with the same two or more atoms other than H, and steeply beyond the densest, which a small cell can make too sharp for a large ligand. Any other, and NH3, is raised by the layer's spreading pressure times its van der Waals footprint, and if it's volatile by at most its binding. Any attraction in DFT's layers is left out, unless single atoms gather into islands. A gas with a calculated vapour pressure counts as volatile above 1e-4 Pa, a sharp switch that can itself start or stop the growth. Only this cycle's own layers lend their curves, so another cycle on this face may crowd the same fragment differently. A molecule that may lie on top of the layer takes almost no room, so one that evaporates slowly can pile up past a layer. A metal complex's saddle is raised as its reactants are, and any other by the mean of its two sides. There are no hydrogen bonds between unlike species, so NH3 and H2O are hindered too much. In 5678 of our rev-vdW-DF2 calculations of a fragment or a saddle in a layer of another, made after this rule was chosen, the mean rise was 0.52 eV, and 0.80 eV by this rule, whose mean error was 0.50 eV (77% of the rises' mean size). 40% of those layers were of O, CO, Cl or F, and 75% on pure metals. A full layer can jam, since a step's products need their whole size in it, which can give a false lack of growth. Growth can be very sensitive to those sizes: making one residue 7% smaller cut one cycle's a hundredfold, and giving fragments that differ only in H their own sizes, in place of one, moved some onsets by over 200 K, in several functionals alike. The model also assumes that H crowds only H, that bare metal atoms crowd only each other, that a co-reactant's own O, N, halogen, Si, B, Al or Zn species crowd only each other (but for O beside a halide or oxide precursor), and that all the rest crowd each other. In DFT's layers those groups do crowd each other. The assumption stands in for a real layer's defects and for reactions on top of it, so the groups' amounts can add up to more than a real face holds. One further run has a single group. MoO and MoOH take MoO2's curve, scaled by their footprints."}, "checks_against_measurements": ["This model missed our pass mark against published processes (70% of each outcome right, and temperatures within 50 K, better than guessing their median and 75% in order). So did an earlier version, whose cases guided its changes. It ran at its own doses, on flat faces, and is fitted to no case, but wasn't built blind to any. Growth counted, self-limited or not, at any temperature that the paper tried, unless one foreign solid stayed favoured. The figures are rev-vdW-DF2's. Its new cases are too few for a pass. Of 6 processes that grew the metal, it grew it in 3, but all of those are just old cases with one more dose. In 6 that grew an oxide or a nitride, it grew no metal, but nothing else either. For 7 precursors, its temperatures of decomposition were a mean 219 K from the published ones (42% of the absolute temperature; +162 K with its sign), or 120 K (23%; +40 K) if their carbon can become graphite, against 85 K for guessing their median. Many of the published ones are only upper bounds, and one is disputed. On the old cases, which are no test of the changes, it grew the metal in 19 of the 24 that did (RPBE in 4, and rev-vdW-DF2 in 2 if every adsorbate crowds every other), and wrongly in 3 of the 11 that didn't. It was off by 78 K (16%; +58 K) in 18 lowest reported temperatures of growth, against 47 K for guessing, and by 267 K (50%; +255 K) in 8 of decomposition, or 126 K (24%; +37 K) with graphite, against 86 K. Temperatures outside 50 to 650 °C count as those ends, and without graphite 9 of the 15 precursors didn't decompose below 650 °C. Most of the processes that grew the metal burn the ligands of Ru, Rh or Ir, and none confirms the model's growth from a chloride, or of a silicide or an aluminide.", "The model also missed our pass mark on published processes for Co, Cu, Ni, Pt, W and four nitrides, with no silicide or aluminide among them. They were listed beforehand, but the model was then changed after runs on closely related cycles, and a few weren't calculated. In rev-vdW-DF2 it grew the metal in 13 of 15 that did (7 if every adsorbate crowds every other, and 4 in RPBE), though two of those were only a Cu precursor's own decomposition. The count stayed at 13 until more of nitrogen's steps were added, which made it 14, but that came after these results had been seen, so the gain is no test. It grew the metal in just 2 of 12 more that had been set aside as poorer tests. It grew a conducting nitride in 2 of 10 that did, and only from 450 °C. Of 28 that gave an oxide, another nitride or nothing, it wrongly grew the conductor in 11 (4 with that crowding), and nothing in 14. With O₂ or O₃ as the only co-reactant, all 12 processes of Co, Cu, Ni and W really gave oxides, but it gave the metal in 7. It was off by a mean 122 K (23% of the absolute temperature; +89 K with its sign) in 11 lowest reported temperatures of growth, most of all on the nitrides, against 79 K for guessing their median. In 11 temperatures of decomposition, many only bounds and none on Cu or Ni, it was off by 264 K (51%; +264 K), or 135 K (26%; +84 K) with graphite, against 66 K. Those figures count as 650 °C the 2 that didn't grow below that, and the 7 that didn't decompose (1 with graphite).", "Against the tabulated enthalpies of 26 whole reactions of 12 precursors (halides, carbonyls and RuO₄), for each molecule of precursor, the mean absolute error was 1.57 eV (47% of the mean size) in rev-vdW-DF2, 1.59 (47%) in r²SCAN+rVV10, 1.94 (57%) in optB88-vdW and 1.76 (52%) in RPBE. Every one was too far uphill in every method, so the methods' spread doesn't show this error. VASP repeated three of them in all but RPBE, and was a further 0.05 to 0.36 eV uphill (2% to 13% of the error). In rev-vdW-DF2, 93 differences between them of over 0.3 eV (5.1 on average) were 15% off, and 95% had the right sign. So rev-vdW-DF2 missed our pass mark (0.5 eV and 15%). For 3 that burn two precursors' ligands, the mean absolute error was 5.53 eV (8.9% of the mean size) in rev-vdW-DF2, 4.46 (7.1%) in r²SCAN+rVV10, 5.67 (9.1%) in optB88-vdW and 4.88 (7.8%) in RPBE. So rev-vdW-DF2 missed our pass mark (the same).", "Against 15 barriers of small molecules on Ru, Rh, Ir and NiAl, derived from measurements (three are those of functionals that match molecular beams, one of them RPBE), the mean absolute error was 0.41 eV (46% of the mean size) in rev-vdW-DF2, 0.50 (55%) in r²SCAN+rVV10, 0.35 (39%) in optB88-vdW and 0.16 (18%) in RPBE. On average rev-vdW-DF2 put the 7 from the gas 0.56 eV (77%) too low, the 5 splittings on the surface 0.29 eV (31%) too low and the 3 recombinations 0.28 eV (22%) too high. In rev-vdW-DF2, 29 differences between them of over 0.2 eV (0.87 on average) were 58% off, and 86% had the right sign. So rev-vdW-DF2 missed our pass mark (0.2 eV and 25%, with differences under 50% off and 85% right in sign). RPBE met it. Trends between faces are barely tested. No measured case had a halogen, a precursor or a large ligand, or was on Mo or a silicide.", "Against 9 binding energies of H, O and small molecules on Ru, Rh and Ir, derived from measurements, the mean absolute error was 0.33 eV (29% of the mean size) in rev-vdW-DF2, 0.49 (43%) in r²SCAN+rVV10, 0.33 (29%) in optB88-vdW and 0.29 (25%) in RPBE. In rev-vdW-DF2, all of them were too strong. RPBE's error is mostly that of NH₃ and two alkanes, which it binds too weakly or not at all. In rev-vdW-DF2, 7 differences between them of over 0.2 eV (0.61 on average) were 25% off, and 100% had the right sign. So rev-vdW-DF2 missed our pass mark (0.2 eV and 25%, with differences under 50% off and 85% right in sign). Trends between faces are barely tested. No measured case had a halogen, a precursor or a large ligand, or was on Mo or a compound."], "this_network": {"fragments": 25, "steps": {"with a saddle": 24, "with no saddle on their lowest proposed path": 2, "with an estimated top": 5, "dropped, since a fragment of theirs falls apart by itself": 6, "left out for want of a value": 2}, "layers": 6, "left_out": ["Mo(OH)Cl4* + H* → MoCl4* + H2O*", "H2* + Cl* → HCl* + H*"]}, "how_steps_are_given": "Each functional's list is the reaction energy and the barrier (electronic, in eV), and log10 of the rate constant per second at 200, 300 and 400 °C. All are for the bare face, and count from reactants that lie apart, so crowding changes them. A rate is the constant times each reactant's coverage, and a landing's is for one site at its dose's pressure. The bonds and the prefactor are rev-vdW-DF2's, and the prefactor goes with the electronic barrier at 300 °C. The lists of fastest steps rank only scissions, chosen transfers and desorption, and not additions or most other reverse steps, which may be faster.", "cycle": {"simulation": "rev-vdW-DF2's at 400 °C", "outcome": "etching", "route": "A closed route for one unit of film, which doesn't run at any useful rate. It's pieced together from the commonest steps in any of that simulation's cycles, with a preference for taking up a co-reactant and for ordinary by-products. On balance this route takes up no O2.", "net": {"reaction": "MoOCl4(g) + 2 H2(g) → Mo(s) + 1/2 O2(g) + 4 HCl(g)", "electronic energy, and free energy at 200, 300 and 400 °C with each gas at 1 bar, in eV": {"rev-vdW-DF2": [3.22, 2.14, 1.91, 1.69], "r²SCAN+rVV10": [3.17, 2.09, 1.86, 1.64], "optB88-vdW": [3.54, 2.46, 2.23, 2.01], "RPBE": [3.04, 1.96, 1.73, 1.52]}, "agreement": "The functionals agree on the sign at 300 °C, where they differ by up to 0.50 eV, or 26% of its mean size.", "by_other_methods": {"about": "Enthalpy at 298 K, partly from measurement. The gases and the solid's free atoms are in each method, in Gaussians, with rev-vdW-DF2's vibrations. The atoms condense by their elements' measured enthalpies of sublimation (CRC Handbook, 2000), and a compound forms from its elements in rev-vdW-DF2. It has no spin–orbit coupling, whose lowering of a heavy atom would put deposition further downhill. No rate or simulation uses it. Against the tabulated enthalpies of 12 reductions of gaseous halides and oxides by H₂, the mean absolute error was 0.46 eV (20% of the mean size) in ωB97M-V, 0.55 (23%) in ωB97M(2) and 0.35 (15%) in CCSD(T). So ωB97M-V missed our pass mark (0.5 eV and 15%). On the 26 reactions by which the slabs' methods were checked, the mean absolute error was 0.72 eV (21% of the mean size) in ωB97M-V, 0.85 (25%) in ωB97M(2) and 0.32 (9.4%) in CCSD(T). On the 3 that burn ligands, the mean absolute error was 1.68 eV (2.7% of the mean size) in ωB97M-V, 1.68 (2.7%) in ωB97M(2) and 0.32 (2.1%) in CCSD(T) (on the 1 that gave a value). No scored case had Rh or Ir.", "enthalpy_at_25_°C_eV": {"CCSD(T)": 1.63, "ωB97M-V": 1.2, "ωB97M(2)": 2.05}}}, "doses": [{"dose": "MoOCl4", "sum": "MoOCl4(g) + 4 H* → Mo(s) + 4 HCl(g) + O*", "steps": [{"step": "MoOCl4(g) → MoOCl* + 3 Cl*", "note": "No minimum was found for MoOCl4*, whose pieces stand for it.", "rev-vdW-DF2": [-9.1, 0.0, 3.7, 3.7, 3.6], "r²SCAN+rVV10": [-10.07, 0.0, 3.7, 3.7, 3.6], "optB88-vdW": [-9.05, 0.0, 3.7, 3.7, 3.6], "RPBE": [-7.23, 0.0, 3.7, 3.7, 3.6]}, {"step": "MoOCl* → MoO* + Cl*", "rev-vdW-DF2": [0.07, 0.33, 9.3, 10.0, 10.4], "r²SCAN+rVV10": [0.07, 0.37, 8.9, 9.6, 10.1], "optB88-vdW": [0.07, 0.34, 9.3, 9.9, 10.3], "RPBE": [-0.01, 0.3, 9.7, 10.2, 10.6], "bonds_at_the_saddle": "Mo–Cl 3.17 Å", "log10_prefactor": 12.8}, {"step": "MoO* → Mo(s) + O*, as at a kink, with no saddle by assumption", "reaction_energy_eV": {"rev-vdW-DF2": -0.01, "r²SCAN+rVV10": -0.02, "optB88-vdW": 0.01, "RPBE": 0.3}}, {"step": "Cl* + H* → HCl(g)", "times": "4", "note": "No minimum was found for HCl*, whose pieces stand for it.", "rev-vdW-DF2": [2.69, 2.69, -13.6, -8.6, -5.2], "r²SCAN+rVV10": [3.01, 3.01, -17.0, -11.4, -7.6], "optB88-vdW": [2.73, 2.73, -14.0, -9.0, -5.5], "RPBE": [2.17, 2.17, -8.0, -4.0, -1.3], "log10_prefactor": 15.0}]}, {"dose": "O2", "sum": "O* → 1/2 O2(g)", "steps": [{"step": "2 O* → O2(g)", "times": "1/2", "note": "No minimum was found for O2*, whose pieces stand for it.", "rev-vdW-DF2": [7.51, 7.51, -62.7, -48.8, -39.1], "r²SCAN+rVV10": [7.72, 7.72, -64.9, -50.7, -40.7], "optB88-vdW": [7.55, 7.55, -63.1, -49.2, -39.4], "RPBE": [6.36, 6.36, -50.4, -38.7, -30.5], "log10_prefactor": 17.2}]}, {"dose": "H2", "sum": "2 H2(g) → 4 H*", "steps": [{"step": "H2(g) → H2*", "times": "2", "rev-vdW-DF2": [-0.22, 0.0, 5.8, 5.7, 5.7], "r²SCAN+rVV10": [-0.3, 0.0, 5.8, 5.7, 5.7], "optB88-vdW": [-0.19, 0.0, 5.8, 5.7, 5.6], "RPBE": [-0.03, 0.0, 4.2, 4.3, 4.4]}, {"step": "H2* → 2 H*", "times": "2", "rev-vdW-DF2": [-0.9, 0.1, 12.6, 12.6, 12.7], "r²SCAN+rVV10": [-1.05, 0.07, 12.9, 12.9, 12.9], "optB88-vdW": [-0.91, 0.12, 12.4, 12.5, 12.5], "RPBE": [-0.9, 0.1, 12.6, 12.6, 12.7], "bonds_at_the_saddle": "H–H 1.21 Å", "log10_prefactor": 13.5}]}]}, "competing_reactions": {"fastest_steps_of_each_reactant_and_ligand": {"H2*": [{"step": "H2* → H2(g)", "rev-vdW-DF2": [0.22, 0.22, 12.4, 12.7, 12.9], "r²SCAN+rVV10": [0.3, 0.3, 11.6, 12.0, 12.3], "optB88-vdW": [0.19, 0.19, 12.8, 13.0, 13.1], "RPBE": [0.03, 0.03, 13.0, 13.1, 13.1], "log10_prefactor": 14.7}, {"step": "H2* → 2 H*", "values": "as above"}, {"step": "H2* + O* → OH* + H*", "rev-vdW-DF2": [-0.28, 0.48, 7.8, 8.6, 9.2], "r²SCAN+rVV10": [-0.41, 0.49, 7.7, 8.5, 9.1], "optB88-vdW": [-0.3, 0.46, 8.1, 8.8, 9.4], "RPBE": [-0.5, 0.29, 9.8, 10.3, 10.6], "bonds_at_the_saddle": "H–H 0.98 Å, H–O 1.30 Å", "log10_prefactor": 12.8}]}, "the_precursor_alone": {"about": "One dose and purge of the precursor on the clean face at 400 °C, in rev-vdW-DF2's simulation.", "gases_given_off_less_taken_up_per_nm2": {"MoOCl4(g)": -40, "MoCl4(g)": 26, "MoO2Cl2(g)": 18, "MoOCl3(g)": 3.3, "Cl2(g)": 0.011}, "left_on_each_nm2": {"Cl*": 2.2, "MoCl3*": 2.2, "Mo*": 0.97}, "doubt": "For its gases to leave at 400 °C, the model's crowding has to weaken their binding: MoCl4's by at least 3.0 eV, MoO2Cl2's by at least 3.5 eV and MoOCl3's by at least 4.7 eV. On a real face they may stay, or react in another way.", "one_of_its_routes": "1/4 Mo(s) + MoOCl4(g) → 3/4 MoCl4(g) + 1/2 MoO2Cl2(g)", "steps": [{"step": "MoOCl4(g) → MoOCl* + 3 Cl*", "values": "as above"}, {"step": "MoOCl* + Cl* → MoOCl2*", "rev-vdW-DF2": [0.14, 0.41, 7.7, 8.5, 9.0], "r²SCAN+rVV10": [0.17, 0.49, 6.9, 7.8, 8.5], "optB88-vdW": [0.15, 0.43, 7.5, 8.3, 8.9], "RPBE": [0.1, 0.35, 8.4, 9.0, 9.5], "bonds_at_the_saddle": "Mo–Cl 2.92 Å", "log10_prefactor": 12.1}, {"step": "MoOCl2* → MoCl2* + O*", "times": "1/2", "rev-vdW-DF2": [0.01, 0.66, 6.3, 7.6, 8.4], "r²SCAN+rVV10": [0.04, 0.78, 5.0, 6.5, 7.5], "optB88-vdW": [0.02, 0.62, 6.8, 8.0, 8.8], "RPBE": [0.08, 0.35, 9.6, 10.3, 10.7], "bonds_at_the_saddle": "Mo–O 3.52 Å", "log10_prefactor": 13.4}, {"step": "MoOCl2* + O* → MoO2Cl2*", "times": "1/2", "rev-vdW-DF2": [0.16, 0.72, 5.1, 6.4, 7.3], "r²SCAN+rVV10": [0.16, 0.8, 4.3, 5.7, 6.8], "optB88-vdW": [0.18, 0.69, 5.4, 6.7, 7.6], "RPBE": [0.22, 0.6, 6.4, 7.5, 8.3], "bonds_at_the_saddle": "Mo–O 2.74 Å", "log10_prefactor": 12.8}, {"step": "MoO2Cl2* → MoO2Cl2(g)", "times": "1/2", "rev-vdW-DF2": [6.17, 6.17, -46.4, -35.1, -27.2], "r²SCAN+rVV10": [6.83, 6.83, -53.4, -40.9, -32.1], "optB88-vdW": [6.05, 6.05, -45.2, -34.1, -26.3], "RPBE": [4.25, 4.25, -26.0, -18.3, -12.8], "log10_prefactor": 19.1}, {"step": "MoCl2* + 2 Cl* → MoCl4*, with no saddle by assumption", "times": "3/4", "note": "Many starts of MoCl4* fell apart as they relaxed on the learned potential PET-MAD, so the simulation lets it split and rejoin with no saddle, beside any path that has one. DFT didn't test that.", "reaction_energy_eV": {"rev-vdW-DF2": 2.3, "r²SCAN+rVV10": 2.51, "optB88-vdW": 2.18, "RPBE": 2.43}}, {"step": "MoCl4* → MoCl4(g)", "times": "3/4", "rev-vdW-DF2": [5.66, 5.66, -41.3, -31.0, -23.8], "r²SCAN+rVV10": [5.83, 5.83, -43.1, -32.5, -25.1], "optB88-vdW": [5.66, 5.66, -41.3, -31.0, -23.8], "RPBE": [3.8, 3.8, -21.5, -14.7, -9.9], "log10_prefactor": 18.7}, {"step": "Mo(s) → Mo*", "times": "1/4", "reaction_energy_eV": {"rev-vdW-DF2": 0.21, "r²SCAN+rVV10": 0.24, "optB88-vdW": 0.19, "RPBE": 0.17}}, {"step": "Mo* + Cl* → MoCl*", "times": "1/4", "rev-vdW-DF2": [-0.15, 0.24, 9.7, 10.1, 10.4], "r²SCAN+rVV10": [-0.15, 0.26, 9.4, 9.9, 10.3], "optB88-vdW": [-0.14, 0.25, 9.5, 10.0, 10.3], "RPBE": [-0.24, 0.27, 9.3, 9.8, 10.2], "bonds_at_the_saddle": "Mo–Cl 3.20 Å", "log10_prefactor": 12.2}, {"step": "MoCl* + Cl* → MoCl2*", "times": "1/4", "rev-vdW-DF2": [0.03, 0.26, 9.4, 9.9, 10.3], "r²SCAN+rVV10": [0.07, 0.3, 9.0, 9.5, 9.9], "optB88-vdW": [0.03, 0.27, 9.3, 9.8, 10.2], "RPBE": [-0.03, 0.3, 9.0, 9.5, 9.9], "bonds_at_the_saddle": "Mo–Cl 3.09 Å", "log10_prefactor": 12.2}]}, "by_thermodynamics": {"about": "Each reactant's most favourable overall reaction by itself or with the film, whatever its rate, among the calculated solids and this network's gases, by rev-vdW-DF2's free energy at 300 °C.", "MoOCl4": {"reaction": "3/2 Mo(s) + MoOCl4(g) → 2 MoCl2(s) + 1/2 MoO2(s)", "electronic energy, and free energy at 200, 300 and 400 °C with each gas at 1 bar, in eV": {"rev-vdW-DF2": [-2.94, -1.76, -1.53, -1.3], "r²SCAN+rVV10": [-3.42, -2.24, -2.01, -1.78], "optB88-vdW": [-3.24, -2.06, -1.83, -1.6], "RPBE": [-1.34, -0.16, 0.08, 0.31]}, "agreement": "The functionals disagree on the sign at 300 °C, where they differ by up to 2.09 eV, or 153% of its mean size."}, "O2": {"reaction": "Mo(s) + O2(g) → MoO2(s)", "electronic energy, and free energy at 200, 300 and 400 °C with each gas at 1 bar, in eV": {"rev-vdW-DF2": [-6.27, -5.32, -5.13, -4.94], "r²SCAN+rVV10": [-6.48, -5.53, -5.34, -5.15], "optB88-vdW": [-6.56, -5.61, -5.42, -5.23], "RPBE": [-5.19, -4.23, -4.04, -3.86]}, "agreement": "The functionals agree on the sign at 300 °C, where they differ by up to 1.38 eV, or 28% of its mean size."}, "H2": "none"}, "decomposition_in_the_gas": {"method": "Single points in Gaussian bases in our DFT code, on PBE0-D3(BJ) structures, for the single steps that a search with the learned potential OrbMol-v2 found likeliest. Saddles have transition-state theory's rates, and bonds that break without one a ceiling, from rejoining at every collision. The rates are for 10 Pa of the vapour in 100 Pa of N2, and are forward ones alone, so less is lost where the products rejoin. Surfaces, chains and routes of several steps aren't counted, and can be far faster. Against 5 measured rates of silanes' and aluminium alkyls' eliminations at high pressure, the rates were off by a mean factor of 18.1 in ωB97M-V, 19.8 in PBE0-D3(BJ) and 86.0 in r²SCAN-D4. As free-energy barriers, in ωB97M-V, 8 differences between them of over 0.2 eV (0.68 on average) were 29% off, and 100% had the right sign. So ωB97M-V missed our pass mark (tenfold, with differences under 50% off and 85% right in sign). No transition metal's rate was checked, nor the slowing at low pressure. These rates aren't in the simulation.", "MoOCl4": {"fastest_at_400_°C": "MoOCl4 → MoOCl3 + Cl", "log10 of a ceiling on the calculated channels' forward rate per second at 200, 300 and 400 °C": {"ωB97M-V": [-3.8, -0.9, 1.0], "PBE0-D3(BJ)": [-5.6, -2.3, -0.1], "r²SCAN-D4": [-8.2, -4.3, -1.8], "ωB97M(2)": [-5.7, -2.4, -0.2], "CCSD(T)": [-4.7, -1.6, 0.4]}}, "O2": {"fastest_at_400_°C": "O2 → 2 O", "log10 of a ceiling on the calculated channels' forward rate per second at 200, 300 and 400 °C": {"ωB97M-V": [-48.3, -38.7, -32.0], "PBE0-D3(BJ)": [-49.1, -39.4, -32.5], "r²SCAN-D4": [-51.4, -41.2, -34.1], "ωB97M(2)": [-47.9, -38.4, -31.7], "CCSD(T)": [-45.8, -36.6, -30.2]}}, "H2": {"fastest_at_400_°C": "H2 → 2 H", "log10 of a ceiling on the calculated channels' forward rate per second at 200, 300 and 400 °C": {"ωB97M-V": [-39.8, -31.6, -25.8], "PBE0-D3(BJ)": [-38.0, -30.1, -24.5], "r²SCAN-D4": [-39.4, -31.3, -25.6], "ωB97M(2)": [-39.8, -31.6, -25.8], "CCSD(T)": [-40.2, -31.9, -26.1]}}}}, "simulated_growth": {"about": "Simulated every 25 °C. Growth is the metal's atoms a nm² in the last cycle, and counts from 0.15. It's unlimited, as in chemical vapour deposition, if it's over 30 or if a dose of the precursor by itself still deposits over a quarter as much after 200 to 1,900 s of it, on the shared steps, which lack any traps or routes that this cycle's add. That deposit may then still be changing, by tenfold or more. What one reactant deposits otherwise is named at about that share, and etching is a net loss of the metal. Such rates assume an endless supply of gas. Self-limited growth needn't be saturated, since the cycle may clear the residues that stop a reactant by itself. A window is where growth is self-limited, the metal's share of the deposit is within 9 at.% of the film's, the precursor doesn't go on depositing with its residues, and no foreign solid is named. One is named only if it's favoured at the end of every dose (in unlimited growth, of the precursor's), among the elements and the incomplete set of compounds, nearly all binary, that were calculated. The face also has to hold over one atom a nm² of each of its foreign elements, even if only in whole ligands, so a solid may be favoured within a window too. Of several, the one that gains most for each of its atoms is named, though another may be more stable. Where the cycles swing, and no solid passes that test in all of them, one that passes it in over half of them is named. All four functionals put every checked deposition from a halide, a carbonyl or RuO4 too far uphill, by about half of its enthalpy's mean size, so a lack of growth, or etching, may be false even where they agree.", "doubt": "MoO2 or MoO3 leaves as fast as its vapour pressure in the model allows at 625 to 650 °C in rev-vdW-DF2; 325 to 375 and 625 to 650 °C in RPBE. That rate is an upper bound, and the pressure can be several powers of ten off, so any etching, onset or end of growth there is unsure. At 400 °C in r²SCAN+rVV10; 300 °C in RPBE the cycles don't settle, but swing, and their mean is given. Such swings need the model's uniform layer, and may not be real. In rev-vdW-DF2 at 300 to 650 °C the cycles leave over 1.5 units of adsorbed oxide on each nm². Its crowding is from DFT's layers, which from 5 or 6 units a nm² are two storeys of linked oxide, so a real face may go on oxidising. Those curves are unsure among O*, and any oxyhalides keep their footprints. Near or below the simulated amounts of O*, DFT's layers rebuild the face or react, so their saturation is unsure, and a real face may go on reacting.", "rev-vdW-DF2": {"outcomes": {"50 to 350 °C": "no growth of Mo, with solid MoO2 favoured", "375 to 650 °C": "etching"}, "°C": [100, 150, 200, 250, 300, 350, 400], "Mo in a cycle": [0, 0, 0, 0, 0, 0, -13], "Mo from the precursor alone": [0, 0, 0, 0, -0.023, -2.9, -9.8], "at_350_°C_where_the_cycles_give_no_growth": {"left_on_each_nm2": {"MoO2*": 7.6, "O*": 7.0, "Mo*": 0.72}}}, "r²SCAN+rVV10": {"outcomes": {"50 to 375 °C": "no growth of Mo, with solid MoO2 favoured", "400 to 650 °C": "etching"}, "°C": [100, 150, 200, 250, 300, 350, 400], "Mo in a cycle": [0, 0, 0, 0, 0, 0, -3.2], "Mo from the precursor alone": [0, 0, 0, 0, 0, -0.024, -3.1], "where_the_layer_swings_from_cycle_to_cycle_so_that_the_last_ones'_mean_is_given": "400 °C", "at_375_°C_where_the_cycles_give_no_growth": {"left_on_each_nm2": {"O*": 12, "MoO2*": 5.3, "Mo*": 0.47}}}, "optB88-vdW": {"outcomes": {"50 to 425 °C": "no growth of Mo, with solid MoO2 favoured", "450 to 650 °C": "etching"}, "°C": [100, 150, 200, 250, 300, 350, 400], "Mo in a cycle": [0, 0, 0, 0, 0, 0, 0], "Mo from the precursor alone": [0, 0, 0, 0, -0.074, -2.9, -28], "at_400_°C_where_the_cycles_give_no_growth": {"left_on_each_nm2": {"O*": 9.0, "MoO2*": 6.7, "Mo*": 1.2}}}, "RPBE": {"outcomes": {"50 to 300 °C": "no growth of Mo, with solid Mo4O11 favoured", "325 °C": "etching, with solid Mo4O11 favoured", "350 to 650 °C": "etching"}, "°C": [100, 150, 200, 250, 300, 350, 400], "Mo in a cycle": [0, 0, 0, 0, 0, -450, -5100], "Mo from the precursor alone": [0, -0.11, -2.3, -7.5, -95, -990, -5100], "where_the_layer_swings_from_cycle_to_cycle_so_that_the_last_ones'_mean_is_given": "300 °C", "at_300_°C_where_the_cycles_give_no_growth": {"left_on_each_nm2": {"O*": 8.5, "MoO2*": 6.9, "Mo*": 1.1}}}, "rev-vdW-DF2, if every adsorbate crowds every other": {"50 to 625 °C": "no growth of Mo, with solid MoO2 favoured", "650 °C": "etching"}, "rev-vdW-DF2, if a metal atom can join or leave the film with one halogen, as at a kink": {"50 to 225 °C": "no growth of Mo, with solid MoO2 favoured", "250 to 300 °C": "etching", "325 to 350 °C": "no growth of Mo, with solid MoO2 favoured", "375 to 650 °C": "etching"}}, "one_simulated_cycle": {"about": "Cycle 3 of rev-vdW-DF2's simulation at 400 °C, on each nm². Only the largest amounts are given.", "doses": [{"dose": "MoOCl4", "gases_given_off_less_taken_up": {"MoOCl4(g)": -43, "MoCl4(g)": 26, "MoO2Cl2(g)": 25, "MoOCl3(g)": 3.3, "Cl2(g)": 0.011}, "left_after_its_purge": {"Cl*": 2.2, "MoCl3*": 2.2, "Mo*": 0.97}}, {"dose": "O2", "gases_given_off_less_taken_up": {"O2(g)": -13, "MoCl4(g)": 1.4, "MoO2Cl2(g)": 0.9, "Cl2(g)": 0.69, "Cl(g)": 0.0051}, "left_after_its_purge": {"O*": 24, "Mo*": 0.97}}, {"dose": "H2", "gases_given_off_less_taken_up": {"H2(g)": -13, "H2O(g)": 13}, "left_after_its_purge": {"MoO2*": 3.2, "O*": 3.1, "Mo*": 0.97, "MoO3*": 0.31}}]}, "simulated_window_up_to_400_°C": {"rev-vdW-DF2": "none", "r²SCAN+rVV10": "none", "optB88-vdW": "none", "RPBE": "none", "agreement": "No functional has one.", "rev-vdW-DF2, if every adsorbate crowds every other": "none", "rev-vdW-DF2, if the steps whose tops weren't found have no barrier": "none", "rev-vdW-DF2, if a metal atom can join or leave the film with one halogen, as at a kink": "none"}}